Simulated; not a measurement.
{"material": "amorphous Ti₀.₈Zr₀.₂O₂ on SiGe₃", "family": "amorphous insulators on silicon, germanium and other cubic channels", "design": {"channel": "SiGe3", "host": "Ti", "guest": "Zr", "share": 0.2, "nitrogen": 0}, "what": "one periodic stack of amorphous Ti₀.₈Zr₀.₂O₂ and SiGe₃(001), with two interfaces", "formula": "Ti32Zr8Ge64O96Si24", "method": "A stack is periodic, with two abrupt interfaces on SiGe₃(001), and has no native oxide, interlayer, hydrogen or fixed charge. The insulator has just enough extra anions to take the electrons of the faces' cut bonds. The channel is an unstrained, ordered cell of eight atoms, and not a random alloy. The insulator was melted and quenched between the faces by the learned potential PET-MAD, with every mass set to 25 u, under restraints that keep the channel whole, its back bonds free of anions, the anions apart and the film unpolarised. Then r²SCAN relaxed it for up to about eight steps at one k-point, with the channel's inner planes held, and lined up the two sides by the potentials at their atoms. The insulator's edges are medians over 6 cells of the glass alone, which PET-MAD quenched and r²SCAN relaxed. They are from PBE0 with 1/ε∞ of exact exchange, in one snapshot of PET-MAD's zero-point and 300 K vibrations. The channel's edges are HSE06's at r²SCAN's lattice, with the valence edge raised as spin–orbit coupling raises r²SCAN's. The code is our DFT code, but for the channel's lattice and spin–orbit shift and the glass's ε∞, which are VASP's.", "check_against_measurements": {"summary": "This method failed its check, against internal photoemission from one group on 12 channels and photoemission from seven groups on silicon. Between channels, a change in the insulator's conduction edge over the channel's valence edge was 0.68 eV off (root mean square), where 0.5 was allowed and predicting no change gives 0.70. A change of insulator was 0.69 eV off for electrons, against 0.64, and 0.87 for holes, against 0.92. Without silica, both were about twice as far off as predicting no change. Against internal photoemission, the conduction edges of insulators other than silica lay 0.5 eV too low on silicon, on average, and 0.5 eV too high on germanium. Barriers for holes were 0.7 eV too high on average, and Al₂O₃'s and HfO₂'s on silicon 0.9 to 2.3 eV too high. Nine of the alloy channels weren't compared, SiGe among them. The channel's gap, which the barrier for electrons subtracts, is unchecked, as are the density, the permittivity and the bonds.", "properties": {}}, "caveats": ["The potential feels no long-range field, and it sets where the ions near the interface end up, and so the interface's dipole. Melting eight pairs again in r²SCAN moved their mean barriers by up to 0.7 eV, and the standard errors leave that out.", "A stack has a gap if r²SCAN gives it over 0.3 eV at its one k-point. The others are averaged in, and the mean is unsound if they are the majority.", "By our own rule, a cell is partly crystallised if its cations' strongest Bragg peak is over half a perfect crystal's. Glassy ones have 0.15 to 0.4 of it, and some lie between.", "The hybrid's gaps of these glasses can miss those of real films by about 2 eV either way. Silica's is 9.9 eV against a measured 8.9 (Afanas'ev and Stesmans, 2000)."], "this_stack": {"electron_barrier_ev": 1.117, "hole_barrier_ev": 2.845, "r2scan_gap_at_one_k_point_ev": 1.261}, "mean_of_all_stacks": {"electron_barrier_ev": 0.874, "hole_barrier_ev": 3.089, "percent_with_a_gap": 90.0}, "partly_crystallised": false, "strongest_bragg_peak_of_the_cations": 0.309, "mean_atom_of_the_channel_faces": {"bonds_to_insulator_anions": 2.0, "bonds_to_insulator_cations": 0.0, "bonds_along_the_face": 0.0, "share_with_under_four_bonds": 0.0}, "largest_force_left_ev_angstrom": 0.098, "quench_ps": 14.7, "structure_from_learned_potential": {"lattice_angstrom": [[11.229, 0.0, 0.0], [0.0, 11.229, 0.0], [0.0, 0.0, 30.41]], "sites_fractional": [["Ge", 0.9675, 0.9878, 0.4607], ["Ge", 0.2768, 0.2615, 0.4627], ["Ge", 0.0278, 0.5235, 0.4608], ["Ge", 0.2352, 0.7498, 0.4565], ["Ge", 0.5249, 0.0379, 0.4606], ["Ge", 0.7374, 0.2451, 0.4507], ["Ge", 0.477, 0.4861, 0.4596], ["Ge", 0.7646, 0.7665, 0.4618], ["Ge", 0.3772, 0.1272, 0.4122], ["Ge", 0.3669, 0.6236, 0.4131], ["Ge", 0.8688, 0.1204, 0.4095], ["Ge", 0.8735, 0.6247, 0.4157], ["Si", 0.1322, 0.3739, 0.4178], ["Si", 0.1185, 0.887, 0.4151], ["Si", 0.6207, 0.3856, 0.4119], ["Si", 0.6241, 0.8801, 0.4183], ["Si", 0.2489, 0.0004, 0.3702], ["Si", 0.2463, 0.4959, 0.3692], ["Si", 0.7433, 0.994, 0.3683], ["Si", 0.7507, 0.5014, 0.3695], ["Ge", 0.0039, 0.2525, 0.3709], ["Ge", 0.0007, 0.7537, 0.3701], ["Ge", 0.5019, 0.2548, 0.3678], ["Ge", 0.501, 0.7529, 0.3717], ["Ge", 0.1264, 0.1236, 0.3231], ["Ge", 0.3736, 0.3764, 0.3231], ["Ge", 0.1264, 0.6236, 0.3231], ["Ge", 0.3736, 0.8764, 0.3231], ["Ge", 0.6264, 0.1236, 0.3231], ["Ge", 0.8736, 0.3764, 0.3231], ["Ge", 0.6264, 0.6236, 0.3231], ["Ge", 0.8736, 0.8764, 0.3231], ["Ge", 0.0014, 0.9986, 0.2759], ["Ge", 0.2486, 0.2514, 0.2759], ["Ge", 0.0014, 0.4986, 0.2759], ["Ge", 0.2486, 0.7514, 0.2759], ["Ge", 0.5014, 0.9986, 0.2759], ["Ge", 0.7486, 0.2514, 0.2759], ["Ge", 0.5014, 0.4986, 0.2759], ["Ge", 0.7486, 0.7514, 0.2759], ["Ge", 0.3736, 0.1236, 0.2298], ["Ge", 0.3736, 0.6236, 0.2298], ["Ge", 0.8736, 0.1236, 0.2298], ["Ge", 0.8736, 0.6236, 0.2298], ["Si", 0.1264, 0.3764, 0.2298], ["Si", 0.1264, 0.8764, 0.2298], ["Si", 0.6264, 0.3764, 0.2298], ["Si", 0.6264, 0.8764, 0.2298], ["Si", 0.2486, 0.9986, 0.1846], ["Si", 0.2486, 0.4986, 0.1846], ["Si", 0.7486, 0.9986, 0.1846], ["Si", 0.7486, 0.4986, 0.1846], ["Ge", 0.0014, 0.2514, 0.1846], ["Ge", 0.0014, 0.7514, 0.1846], ["Ge", 0.5014, 0.2514, 0.1846], ["Ge", 0.5014, 0.7514, 0.1846], ["Ge", 0.1264, 0.1236, 0.1385], ["Ge", 0.3736, 0.3764, 0.1385], ["Ge", 0.1264, 0.6236, 0.1385], ["Ge", 0.3736, 0.8764, 0.1385], ["Ge", 0.6264, 0.1236, 0.1385], ["Ge", 0.8736, 0.3764, 0.1385], ["Ge", 0.6264, 0.6236, 0.1385], ["Ge", 0.8736, 0.8764, 0.1385], ["Ge", 0.9986, 0.0021, 0.0927], ["Ge", 0.2473, 0.2515, 0.0919], ["Ge", 0.0018, 0.4968, 0.0883], ["Ge", 0.2524, 0.7489, 0.0886], ["Ge", 0.5027, 0.9971, 0.0911], ["Ge", 0.7465, 0.2547, 0.0883], ["Ge", 0.4976, 0.5029, 0.0891], ["Ge", 0.7569, 0.7415, 0.0914], ["Ge", 0.3624, 0.1144, 0.0477], ["Ge", 0.3742, 0.6241, 0.0373], ["Ge", 0.8727, 0.1207, 0.0443], ["Ge", 0.8712, 0.6127, 0.0392], ["Si", 0.1326, 0.3759, 0.0431], ["Si", 0.1256, 0.8829, 0.0483], ["Si", 0.6204, 0.3815, 0.0414], ["Si", 0.6398, 0.8757, 0.0497], ["Si", 0.2168, 0.0209, 1.0], ["Si", 0.2768, 0.4624, 0.9943], ["Si", 0.7828, 0.9643, 0.0024], ["Si", 0.7095, 0.5288, 0.9927], ["Ge", 0.0174, 0.2309, 1.0], ["Ge", 0.9946, 0.7678, 0.0029], ["Ge", 0.4761, 0.2499, 0.0031], ["Ge", 0.5252, 0.7596, 0.9989], ["O", 0.309, 0.7076, 0.907], ["O", 0.9572, 0.9787, 0.5981], ["O", 0.9468, 0.2823, 0.9508], ["O", 0.2822, 0.9519, 0.9605], ["Ti", 0.4808, 0.6646, 0.7317], ["Ti", 0.0657, 0.3795, 0.7354], ["Ti", 0.0717, 0.9774, 0.8458], ["Ti", 0.6226, 0.6186, 0.549], ["O", 0.7941, 0.5806, 0.6681], ["O", 0.9512, 0.1864, 0.6721], ["O", 0.7592, 0.0998, 0.7327], ["Ti", 0.4185, 0.6004, 0.8809], ["O", 0.3095, 0.8405, 0.4939], ["O", 0.1346, 0.6386, 0.4839], ["O", 0.9483, 0.6572, 0.7201], ["O", 0.2206, 0.4633, 0.5634], ["Ti", 0.1391, 0.598, 0.5509], ["Ti", 0.6286, 0.9108, 0.5851], ["O", 0.5138, 0.8175, 0.5473], ["O", 0.179, 0.5022, 0.7336], ["O", 0.0881, 0.6041, 0.8621], ["O", 0.7518, 0.3561, 0.7179], ["O", 0.1725, 0.2565, 0.7091], ["O", 0.9651, 0.4317, 0.6918], ["O", 0.9217, 0.9536, 0.8654], ["Zr", 0.2925, 0.4589, 0.7857], ["O", 0.3673, 0.3542, 0.9835], ["O", 0.4468, 0.9483, 0.8777], ["O", 0.1324, 0.7619, 0.7375], ["O", 0.8315, 0.918, 0.7831], ["Ti", 0.6025, 0.4206, 0.8974], ["O", 0.2534, 0.7088, 0.5611], ["O", 0.3718, 0.1294, 0.6614], ["O", 0.5613, 0.007, 0.696], ["O", 0.7441, 0.5955, 0.7692], ["O", 0.1248, 0.6006, 0.6614], ["O", 0.2543, 0.1792, 0.5116], ["O", 0.9722, 0.0662, 0.5105], ["O", 0.837, 0.1938, 0.8192], ["O", 0.887, 0.8582, 0.4761], ["O", 0.5206, 0.2733, 0.6919], ["O", 0.6079, 0.9859, 0.8002], ["Ti", 0.3203, 0.8708, 0.91], ["O", 0.3332, 0.8235, 0.7093], ["O", 0.3568, 0.897, 0.7969], ["O", 0.7181, 0.9024, 0.6357], ["O", 0.4862, 0.5101, 0.9247], ["Ti", 0.3383, 0.2664, 0.6933], ["O", 0.8853, 0.8742, 0.9858], ["O", 0.4844, 0.557, 0.5948], ["O", 0.9938, 0.9494, 0.7029], ["O", 0.3787, 0.3743, 0.4803], ["O", 0.5142, 0.5597, 0.5078], ["Zr", 0.8394, 0.3018, 0.6522], ["O", 0.0743, 0.739, 0.9536], ["O", 0.7346, 0.4593, 0.9463], ["O", 0.5105, 0.1626, 0.9558], ["Ti", 0.0765, 0.1043, 0.6975], ["O", 0.1243, 0.1208, 0.9813], ["O", 0.3811, 0.62, 0.6774], ["O", 0.8642, 0.2293, 0.5791], ["O", 0.7889, 0.8129, 0.7141], ["O", 0.4061, 0.8202, 0.6223], ["Ti", 0.9568, 0.5696, 0.8284], ["O", 0.6778, 0.0745, 0.8739], ["O", 0.9494, 0.7165, 0.801], ["O", 0.6447, 0.716, 0.6027], ["Zr", 0.2979, 0.9491, 0.6576], ["Ti", 0.2365, 0.8892, 0.7557], ["Ti", 0.0111, 0.2678, 0.8207], ["O", 0.5682, 0.7741, 0.7702], ["Ti", 0.8906, 0.3981, 0.9159], ["O", 0.146, 0.3537, 0.7964], ["O", 0.5012, 0.854, 0.952], ["O", 0.3927, 0.3384, 0.753], ["Ti", 0.9658, 0.5849, 0.6437], ["O", 0.8175, 0.3176, 0.4915], ["O", 0.6358, 0.1436, 0.4749], ["Zr", 0.6751, 0.9347, 0.7399], ["O", 0.7172, 0.4913, 0.5549], ["O", 0.9079, 0.4374, 0.6128], ["O", 0.3005, 0.9861, 0.5799], ["O", 0.9479, 0.467, 0.7762], ["O", 0.5829, 0.7228, 0.6837], ["O", 0.0878, 0.922, 0.7902], ["O", 0.7166, 0.7043, 0.511], ["O", 0.8198, 0.5832, 0.8581], ["Ti", 0.8783, 0.0683, 0.5604], ["Ti", 0.7772, 0.9551, 0.838], ["O", 0.5865, 0.5154, 0.8499], ["O", 0.1941, 0.9152, 0.8781], ["Ti", 0.4858, 0.6867, 0.6355], ["Ti", 0.568, 0.3564, 0.7395], ["Ti", 0.4975, 0.875, 0.8218], ["O", 0.4212, 0.2582, 0.5735], ["O", 0.5408, 0.2871, 0.8721], ["Ti", 0.8015, 0.2276, 0.7587], ["O", 0.7524, 0.3345, 0.8819], ["Ti", 0.3657, 0.1173, 0.5508], ["Ti", 0.8425, 0.537, 0.7282], ["O", 0.7011, 0.8222, 0.8537], ["O", 0.5344, 0.0374, 0.6028], ["Zr", 0.6775, 0.6568, 0.8257], ["O", 0.3237, 0.3767, 0.6525], ["O", 0.6932, 0.2035, 0.6429], ["O", 0.0017, 0.4805, 0.516], ["O", 0.1366, 0.055, 0.6476], ["Ti", 0.2218, 0.6527, 0.7034], ["O", 0.0825, 0.1417, 0.843], ["O", 0.218, 0.5085, 0.9493], ["O", 0.6332, 0.6478, 0.9821], ["Ti", 0.5571, 0.1229, 0.6555], ["Ti", 0.6779, 0.2244, 0.8474], ["Zr", 0.8634, 0.3951, 0.5484], ["O", 0.7141, 0.0076, 0.9593], ["Ti", 0.7512, 0.7534, 0.6584], ["Ti", 0.0173, 0.895, 0.6449], ["O", 0.4972, 0.7188, 0.8481], ["Ti", 0.1087, 0.6067, 0.9217], ["O", 0.976, 0.2368, 0.7571], ["O", 0.7385, 0.9857, 0.5512], ["O", 0.9172, 0.7568, 0.6412], ["Zr", 0.3698, 0.4181, 0.5917], ["O", 0.9746, 0.5238, 0.9362], ["O", 0.457, 0.0352, 0.5128], ["O", 0.334, 0.504, 0.8466], ["Ti", 0.9568, 0.8028, 0.7514], ["O", 0.2268, 0.0216, 0.7227], ["O", 0.0171, 0.6232, 0.5864], ["O", 0.1636, 0.8338, 0.644], ["O", 0.9729, 0.3838, 0.8617], ["O", 0.3419, 0.6284, 0.7616], ["O", 0.5459, 0.5166, 0.7385], ["Ti", 0.3553, 0.8381, 0.5536], ["O", 0.642, 0.2732, 0.7864], ["Zr", 0.5663, 0.019, 0.9258]]}, "structure_after_r2scan": {"lattice_angstrom": [[11.229, 0.0, 0.0], [0.0, 11.229, 0.0], [0.0, 0.0, 30.41]], "sites_fractional": [["Ge", 0.9682, 0.9871, 0.461], ["Ge", 0.2789, 0.2635, 0.4623], ["Ge", 0.0297, 0.5246, 0.461], ["Ge", 0.236, 0.7484, 0.4563], ["Ge", 0.5276, 0.0376, 0.4607], ["Ge", 0.7359, 0.2441, 0.4524], ["Ge", 0.4778, 0.4837, 0.4599], ["Ge", 0.7688, 0.7678, 0.4625], ["Ge", 0.3787, 0.1268, 0.4127], ["Ge", 0.3692, 0.6232, 0.4137], ["Ge", 0.8688, 0.1215, 0.4107], ["Ge", 0.8743, 0.6246, 0.4165], ["Si", 0.1329, 0.3752, 0.4183], ["Si", 0.1204, 0.8868, 0.4159], ["Si", 0.6225, 0.3846, 0.413], ["Si", 0.6273, 0.8802, 0.4192], ["Si", 0.2495, 0.0006, 0.3698], ["Si", 0.2478, 0.4967, 0.369], ["Si", 0.7446, 0.9953, 0.3683], ["Si", 0.751, 0.5013, 0.3694], ["Ge", 0.0042, 0.2527, 0.3706], ["Ge", 0.0014, 0.7542, 0.3701], ["Ge", 0.5031, 0.2553, 0.3678], ["Ge", 0.503, 0.7538, 0.3715], ["Ge", 0.1264, 0.1236, 0.3231], ["Ge", 0.3736, 0.3764, 0.3231], ["Ge", 0.1264, 0.6236, 0.3231], ["Ge", 0.3736, 0.8764, 0.3231], ["Ge", 0.6264, 0.1236, 0.3231], ["Ge", 0.8736, 0.3764, 0.3231], ["Ge", 0.6264, 0.6236, 0.3231], ["Ge", 0.8736, 0.8764, 0.3231], ["Ge", 0.0014, 0.9986, 0.2759], ["Ge", 0.2486, 0.2514, 0.2759], ["Ge", 0.0014, 0.4986, 0.2759], ["Ge", 0.2486, 0.7514, 0.2759], ["Ge", 0.5014, 0.9986, 0.2759], ["Ge", 0.7486, 0.2514, 0.2759], ["Ge", 0.5014, 0.4986, 0.2759], ["Ge", 0.7486, 0.7514, 0.2759], ["Ge", 0.3736, 0.1236, 0.2298], ["Ge", 0.3736, 0.6236, 0.2298], ["Ge", 0.8736, 0.1236, 0.2298], ["Ge", 0.8736, 0.6236, 0.2298], ["Si", 0.1264, 0.3764, 0.2298], ["Si", 0.1264, 0.8764, 0.2298], ["Si", 0.6264, 0.3764, 0.2298], ["Si", 0.6264, 0.8764, 0.2298], ["Si", 0.2486, 0.9986, 0.1846], ["Si", 0.2486, 0.4986, 0.1846], ["Si", 0.7486, 0.9986, 0.1846], ["Si", 0.7486, 0.4986, 0.1846], ["Ge", 0.0014, 0.2514, 0.1846], ["Ge", 0.0014, 0.7514, 0.1846], ["Ge", 0.5014, 0.2514, 0.1846], ["Ge", 0.5014, 0.7514, 0.1846], ["Ge", 0.1264, 0.1236, 0.1385], ["Ge", 0.3736, 0.3764, 0.1385], ["Ge", 0.1264, 0.6236, 0.1385], ["Ge", 0.3736, 0.8764, 0.1385], ["Ge", 0.6264, 0.1236, 0.1385], ["Ge", 0.8736, 0.3764, 0.1385], ["Ge", 0.6264, 0.6236, 0.1385], ["Ge", 0.8736, 0.8764, 0.1385], ["Ge", 0.999, 0.0017, 0.0932], ["Ge", 0.2488, 0.2494, 0.0925], ["Ge", 0.0015, 0.4964, 0.0892], ["Ge", 0.2529, 0.7482, 0.0895], ["Ge", 0.5031, 0.9966, 0.0922], ["Ge", 0.7472, 0.2542, 0.0892], ["Ge", 0.4977, 0.5029, 0.0894], ["Ge", 0.7575, 0.7405, 0.0919], ["Ge", 0.365, 0.1127, 0.0478], ["Ge", 0.3745, 0.6253, 0.0375], ["Ge", 0.8726, 0.121, 0.0449], ["Ge", 0.8721, 0.6121, 0.0393], ["Si", 0.1327, 0.375, 0.0446], ["Si", 0.1264, 0.8812, 0.0491], ["Si", 0.6216, 0.3804, 0.0423], ["Si", 0.6388, 0.8749, 0.0509], ["Si", 0.2189, 0.0182, 0.0014], ["Si", 0.277, 0.4624, 0.997], ["Si", 0.7815, 0.9638, 0.0045], ["Si", 0.7103, 0.5272, 0.9943], ["Ge", 0.0207, 0.2291, 0.0021], ["Ge", 0.9941, 0.7684, 0.0045], ["Ge", 0.4775, 0.2505, 0.0044], ["Ge", 0.5277, 0.7582, 0.0002], ["O", 0.3189, 0.7041, 0.9095], ["O", 0.9535, 0.9813, 0.5985], ["O", 0.9488, 0.2784, 0.9526], ["O", 0.2841, 0.9501, 0.9615], ["Ti", 0.4913, 0.6521, 0.7334], ["Ti", 0.0731, 0.3714, 0.7359], ["Ti", 0.077, 0.9722, 0.8462], ["Ti", 0.6246, 0.6191, 0.5488], ["O", 0.7996, 0.5729, 0.67], ["O", 0.9498, 0.1838, 0.6761], ["O", 0.7681, 0.089, 0.7371], ["Ti", 0.4245, 0.5943, 0.8828], ["O", 0.3112, 0.8347, 0.4951], ["O", 0.1374, 0.6371, 0.4844], ["O", 0.9528, 0.6507, 0.7218], ["O", 0.2244, 0.454, 0.5632], ["Ti", 0.1458, 0.5905, 0.5505], ["Ti", 0.6368, 0.9018, 0.5858], ["O", 0.5181, 0.805, 0.549], ["O", 0.1859, 0.4953, 0.7357], ["O", 0.0908, 0.5973, 0.8646], ["O", 0.7555, 0.3477, 0.7193], ["O", 0.1784, 0.2528, 0.709], ["O", 0.9709, 0.4264, 0.6933], ["O", 0.9284, 0.9483, 0.867], ["Zr", 0.2999, 0.4513, 0.7873], ["O", 0.3663, 0.3537, 0.9862], ["O", 0.4494, 0.9423, 0.8784], ["O", 0.1359, 0.7538, 0.7399], ["O", 0.8344, 0.905, 0.7857], ["Ti", 0.606, 0.4127, 0.8996], ["O", 0.2619, 0.6983, 0.5615], ["O", 0.3771, 0.1207, 0.6624], ["O", 0.5711, 0.0012, 0.6986], ["O", 0.7534, 0.5892, 0.7718], ["O", 0.1304, 0.5998, 0.6644], ["O", 0.2537, 0.1777, 0.5108], ["O", 0.9713, 0.0683, 0.5109], ["O", 0.8443, 0.1973, 0.8208], ["O", 0.8913, 0.8572, 0.4784], ["O", 0.5256, 0.2633, 0.6928], ["O", 0.6118, 0.974, 0.8031], ["Ti", 0.3243, 0.8662, 0.9114], ["O", 0.3252, 0.8173, 0.7073], ["O", 0.358, 0.8914, 0.7958], ["O", 0.7292, 0.8945, 0.6356], ["O", 0.4881, 0.5015, 0.9266], ["Ti", 0.3447, 0.2605, 0.6925], ["O", 0.8832, 0.8731, 0.9878], ["O", 0.4859, 0.5501, 0.5962], ["O", 0.9973, 0.9433, 0.7018], ["O", 0.382, 0.3718, 0.4828], ["O", 0.5182, 0.5545, 0.5087], ["Zr", 0.8417, 0.2966, 0.6522], ["O", 0.0738, 0.7375, 0.9551], ["O", 0.7364, 0.4559, 0.9482], ["O", 0.5115, 0.1637, 0.9566], ["Ti", 0.0803, 0.098, 0.6965], ["O", 0.1269, 0.1191, 0.9836], ["O", 0.3888, 0.6111, 0.6804], ["O", 0.8654, 0.2295, 0.5813], ["O", 0.7929, 0.8058, 0.7146], ["O", 0.4032, 0.8092, 0.6233], ["Ti", 0.962, 0.5606, 0.83], ["O", 0.6846, 0.0681, 0.8751], ["O", 0.9577, 0.7086, 0.8028], ["O", 0.6478, 0.7097, 0.6048], ["Zr", 0.2944, 0.9439, 0.6551], ["Ti", 0.237, 0.885, 0.7546], ["Ti", 0.0182, 0.2632, 0.8225], ["O", 0.5743, 0.7648, 0.772], ["Ti", 0.8932, 0.3934, 0.9175], ["O", 0.1531, 0.3477, 0.7982], ["O", 0.5027, 0.8547, 0.9537], ["O", 0.3976, 0.3304, 0.7532], ["Ti", 0.9732, 0.5783, 0.6449], ["O", 0.8155, 0.3136, 0.4945], ["O", 0.6331, 0.1456, 0.4776], ["Zr", 0.6813, 0.9247, 0.7425], ["O", 0.7225, 0.4941, 0.557], ["O", 0.9137, 0.4338, 0.6141], ["O", 0.3036, 0.9796, 0.58], ["O", 0.9543, 0.4593, 0.7777], ["O", 0.5874, 0.7142, 0.6849], ["O", 0.0899, 0.9197, 0.7902], ["O", 0.7207, 0.7069, 0.5126], ["O", 0.8253, 0.574, 0.8597], ["Ti", 0.8771, 0.0709, 0.5601], ["Ti", 0.782, 0.9434, 0.8411], ["O", 0.592, 0.51, 0.8529], ["O", 0.1978, 0.9067, 0.8784], ["Ti", 0.4874, 0.6787, 0.6365], ["Ti", 0.5739, 0.3446, 0.7407], ["Ti", 0.4961, 0.8676, 0.8225], ["O", 0.4254, 0.2444, 0.5741], ["O", 0.5468, 0.279, 0.8733], ["Ti", 0.8105, 0.2213, 0.7595], ["O", 0.7564, 0.3275, 0.8845], ["Ti", 0.3622, 0.111, 0.5488], ["Ti", 0.8481, 0.5298, 0.7299], ["O", 0.7132, 0.8103, 0.8583], ["O", 0.5399, 0.0193, 0.6061], ["Zr", 0.6829, 0.6504, 0.8279], ["O", 0.3336, 0.3692, 0.6506], ["O", 0.6967, 0.1943, 0.6445], ["O", 0.0033, 0.4812, 0.5163], ["O", 0.138, 0.0589, 0.6459], ["Ti", 0.23, 0.6463, 0.7064], ["O", 0.0883, 0.1362, 0.8452], ["O", 0.2177, 0.5091, 0.9521], ["O", 0.6348, 0.6461, 0.9831], ["Ti", 0.5617, 0.1123, 0.6566], ["Ti", 0.6849, 0.2181, 0.8485], ["Zr", 0.8665, 0.3956, 0.5491], ["O", 0.7123, 0.0094, 0.9618], ["Ti", 0.7533, 0.7439, 0.6589], ["Ti", 0.0114, 0.8906, 0.6438], ["O", 0.5037, 0.7141, 0.8499], ["Ti", 0.1053, 0.6025, 0.9244], ["O", 0.9847, 0.2313, 0.7594], ["O", 0.7399, 0.9852, 0.5512], ["O", 0.9199, 0.7473, 0.6416], ["Zr", 0.3762, 0.4083, 0.5891], ["O", 0.9729, 0.5209, 0.9398], ["O", 0.4589, 0.0271, 0.5132], ["O", 0.3395, 0.4998, 0.848], ["Ti", 0.9606, 0.7939, 0.7533], ["O", 0.2261, 0.0172, 0.7212], ["O", 0.0296, 0.6157, 0.5883], ["O", 0.1589, 0.8354, 0.6398], ["O", 0.9787, 0.3783, 0.8641], ["O", 0.3509, 0.6219, 0.7634], ["O", 0.5552, 0.506, 0.7421], ["Ti", 0.3597, 0.8305, 0.5538], ["O", 0.6463, 0.2638, 0.7876], ["Zr", 0.5672, 0.0192, 0.927]]}, "definitions": "The barrier for holes is the channel's valence edge less the insulator's, and that for electrons is the insulator's conduction edge less the channel's. By our own rule, the glass's valence edge passes over one filled level for every 20 anions, which in oxides usually puts it 0.2 to 0.7 eV under the highest, and with nitrogen can put it further. Its conduction edge passes over up to as many empty levels that are spread over fewer than ten atoms.", "run_times": ["r²SCAN and HSE06 on the channel's crystal in our DFT code (8 atoms): 227 s on 16 vCPUs (AMD EPYC).", "melt, quench and vibrations of the glass with PET-MAD, 6 runs (105 atoms): 916 to 2,461 s each on 4 vCPUs (AMD EPYC, Intel Xeon).", "r²SCAN relaxation of the glass in our DFT code, 6 runs (105 atoms): 199 to 940 s each on 16 vCPUs (AMD EPYC, Intel Xeon).", "levels of the glass in our DFT code, once with HSE06 and twice with dielectric-dependent PBE0, 6 runs (105 atoms): 274 to 733 s each on 16 vCPUs (AMD EPYC, Intel Xeon).", "melt and quench of the insulator on the channel with PET-MAD, 10 runs (224 atoms): 1,045 to 4,092 s each on 16 vCPUs (AMD EPYC).", "r²SCAN relaxation of the stack in our DFT code, 10 runs (224 atoms): 155 to 643 s each on 16 vCPUs (AMD EPYC, Intel Xeon)."]}